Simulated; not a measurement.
{"formula": "Bi2Sn2S5", "space_group": "P-3m1", "property": "orbital make-up of the electronic states", "method": {"name": "r²SCAN+rVV10, with Löwdin's projections of the states", "program": "our DFT code", "known_error": "In our tests on 61 crystals, our DFT code and VASP agreed within 0.05 eV on a centre and 1 point on a share nine times in ten, but another choice of orbitals often changes a share by 10 to 60% of itself, and typically moves a centre by 0.1 eV, or by 0.3 for an early metal's d and 0.7 for a metal's p."}, "notes": ["Our DFT code projects the states on free atoms' orbitals, made orthogonal by Löwdin's method, and our own script averages over energy, so counts and shares are approximate.", "A shell's centre is the mean energy of the middle 80% of its filled states, over all its element's atoms, and its marks are the means around their 10% and 90% points. Its count includes its share of the bonds, so a formally empty shell has one too.", "Energies are from the valence-band top, and states are counted down to −17 eV. A shell may have gaps between its marks, so its centre is a mean and needn't be a level. Weight in a distant band can pull a mark far out, and the centre too.", "The shares of the highest filled and the lowest empty state are means over any states that are degenerate with them. Those within 0.3 eV can differ, since a flatter band nearby can outweigh that state.", "The rest of the states lies in shells that aren't named, such as most elements' outer s, or in no orbital, as between the atoms.", "These states are calculated without spin–orbit coupling, which would split Bi 6p and Sn 5p, and could mix or swap the make-up of the band edges.", "The remaining notes are on the crystal's structure and ground state.", "The ground state's two gaps alone don't show whether spin–orbit coupling has inverted the bands.", "Without spin–orbit coupling, the gap in r²SCAN+rVV10 of a compound of Pb, Bi or Po can be far wider than the real one, as it is in PbTe and Bi₂Te₃.", "With spin–orbit coupling a gap in r²SCAN+rVV10 is usually too narrow, unless the bands are inverted, so it needn't be nearer the real one than the gap without."], "values": {"filled_shells": {"Bi 6s": {"electrons_per_atom": 2.0, "centre_eV": -10.68, "lower_mark_eV": -14.3, "upper_mark_eV": -3.7}, "Bi 6p": {"electrons_per_atom": 2.2, "centre_eV": null, "lower_mark_eV": null, "upper_mark_eV": -2.3}, "Sn 5s": {"electrons_per_atom": 1.9, "centre_eV": -5.63, "lower_mark_eV": -9.1, "upper_mark_eV": -0.5}, "Sn 5p": {"electrons_per_atom": 1.6, "centre_eV": null, "lower_mark_eV": null, "upper_mark_eV": -1.7}, "S 3p": {"electrons_per_atom": 4.6, "centre_eV": -3.15, "lower_mark_eV": -6.0, "upper_mark_eV": -1.1}}, "shares_within_0.3_eV_of_the_valence_band_top_percent": {"S 3p": 56, "Sn 5s": 25, "Bi 6p": 6, "Sn 5p": 5, "Bi 6s": 3, "the rest": 5}, "shares_within_0.3_eV_of_the_conduction_band_bottom_percent": {"Bi 6p": 36, "Sn 5p": 33, "S 3p": 7, "the rest": 24}, "shares_of_the_highest_filled_state_percent": {"S 3p": 61, "Sn 5s": 23, "Bi 6s": 5, "Bi 6p": 4, "Sn 5p": 2, "the rest": 5}, "shares_of_the_lowest_empty_state_percent": {"Sn 5p": 38, "Bi 6p": 33, "S 3p": 2, "the rest": 27}}, "structure": {"cell": {"a": 4.047, "c": 16.063}, "sites": [["Bi", "2c", 0, 0, 0.3269], ["Sn", "2d", "1/3", "2/3", 0.1063], ["S", "1a", 0, 0, 0], ["S", "2d", "1/3", "2/3", 0.4142], ["S", "2d", "1/3", "2/3", 0.79]], "relaxed_in": "r²SCAN+rVV10", "starting_structure": "a calculated one, made by putting other elements into a structure from the Materials Project or the Crystallography Open Database and relaxing it with the learned potential PET-OMat"}, "ground_state": {"method": "r²SCAN+rVV10", "program": "our DFT code", "energy_above_hull_meV_per_atom": 58, "magnetic_order": "none"}, "notes_on_the_results": {"notes": ["Part of Bi 6p lies far down, among the s bands, which pull its lower mark down to −12.6 eV, and can pull its centre too, which comes out at −4.83 eV, so neither is given as a value.", "Part of Sn 5p lies far down, among the s bands, which pull its lower mark down to −13.3 eV, and can pull its centre too, which comes out at −5.00 eV, so neither is given as a value."]}, "run_times": {"this_property": ["Our DFT code, r²SCAN+rVV10 single point with density of states (9 atoms, 192 k-points, 1,024-point k-mesh for the density of states): 20 s on 16 vCPUs (Intel Xeon)."]}}